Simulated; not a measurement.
{"material": "Al₀.₅₆₂₅Ga₀.₄₃₇₅N/In₀.₁₂₅Al₀.₈₇₅N on Al₀.₅Ga₀.₅N(10−10)", "family": "junctions of wurtzite nitrides and oxides", "design": {"substrate": "Al0.5Ga0.5N", "face": "10-10", "first": "Al0.5625Ga0.4375N", "second": "In0.125Al0.875N"}, "junction": "Al₀.₅₆₂₅Ga₀.₄₃₇₅N/In₀.₁₂₅Al₀.₈₇₅N on Al₀.₅Ga₀.₅N(10−10)", "substrate": "Al0.5Ga0.5N", "face": "10-10", "method": "VASP. Each layer is strained to the substrate's lattice and relaxed in r²SCAN+rVV10. Its band edges are HSE06's, plus the shift that spin–orbit coupling gives the valence edge in r²SCAN. A superlattice of the two, relaxed in r²SCAN, lines them up. An alloy's conduction edge is the centre of its lowest unfolded valley.", "check_against_measurements": {"summary": "Against ten measured wurtzite junctions, all with GaN or ZnO as one side, changes in the barrier for holes were worse than predicting none. That comes from ScAlN on GaN, which missed a second-hand value (Jin et al., 2020, as quoted by Lonergan et al., 2026) by 0.79 eV. Our DFT code gives the same barrier within 0.01, and the cause is unchecked. Scandium was left out of these rules after that was seen. The other nine missed by 0.07 on average, where their measured barriers average only 0.11 and none is over 0.25, so they miss the bar too. Of four barriers for electrons, two came out at about half the measured value, and one at over twice it. Larger barriers are unchecked, and the gaps weren't scored.", "properties": {"barrier for electrons": {"bar": "missed, with only four measured junctions against the six needed, which were 0.18 eV off on barriers that average 0.33", "least_change_taken_as_resolved": "0.35 eV"}, "barrier for holes": {"bar": "missed, with an error in a change of 0.25 eV, or 0.09 without one junction with scandium, where predicting no change has 0.17 and the bar is half of that", "least_change_taken_as_resolved": "0.35 eV"}}, "failed": {"barrier for holes, counting one junction with scandium, which was then left out of the family": "an error in a change of 0.25 eV, against a bar of 0.09 and 0.17 for predicting no change"}}, "limits": "The atoms are at rest and the interfaces abrupt. Each layer is taken as coherent and uniform, whether or not it could be grown so. This method's gaps are mostly too small, by up to about 0.3 eV in cubic III–V compounds, 0.5 in cubic II–VI ones and 0.9 in ZnO, so it can close a narrow gap that is really open. An alloy's small cell can split its top valence bands without any strain, which lifts its valence edge. The small cell also mixes the valleys, so the conduction edge can lie 0.3 eV above the cell's lowest level, and is then uncertain by about 0.1.", "definition": "A barrier is the step in energy that a carrier meets in passing from the first layer into the second, as the mean of the superlattice's two interfaces. For electrons it is the second layer's conduction edge less the first's, and for holes the first layer's valence edge less the second's.", "barriers_eV": {"HSE06": {"electrons": -0.099, "holes": 0.063}, "HSE06 with spin–orbit coupling": {"electrons": -0.099, "holes": 0.063}}, "alignment_as_calculated": "of type II, with electrons in the second layer and holes in the first, whose edges lie 4.36 eV apart, though its smaller barrier is near enough to zero for the method's error to change the type", "first_layer": {"material": "Al0.5625Ga0.4375N", "cell": "one special quasirandom structure of 32 atoms", "unstrained_a_by_Vegards_law_A": 3.137, "mean_strain_in_plane_percent": 0.22, "strain_along_growth_axis_percent": -0.16, "mean_tensile_stress_in_plane_GPa": 0.6, "mean_bond_lengths_A": {"Al–N": 1.893, "Ga–N": 1.944}, "band_gap_eV": {"HSE06": 4.459, "HSE06 with spin–orbit coupling": 4.458}, "HSE06_valleys_above_conduction_edge_eV": {"Γ": [0.0], "U": [1.4, 1.39, 1.41], "K": [1.84], "M": [2.24, 2.2, 2.24]}, "r2SCAN_splitting_of_top_two_valence_bands_by_strain_and_the_cells_low_symmetry_eV": 0.013, "structure_before_relaxing": {"cell_A": [[10.152, 0.0, 0.0], [0.0, 6.284, 0.0], [0.0, -3.142, 5.426]], "symbols": ["Al", "N", "Al", "N", "Ga", "N", "Al", "N", "Al", "N", "Ga", "N", "Ga", "N", "Al", "N", "Ga", "N", "Al", "N", "Al", "N", "Ga", "N", "Al", "N", "Ga", "N", "Al", "N", "Ga", "N"], "positions_A": [[1.269, -0.0, 1.809], [3.172, -0.0, 1.809], [3.807, 1.571, 0.904], [0.634, 1.571, 0.904], [1.269, -1.571, 4.522], [3.172, -1.571, 4.522], [3.807, -0.0, 3.618], [0.634, -0.0, 3.618], [1.269, 3.142, 1.809], [3.172, 3.142, 1.809], [3.807, 4.713, 0.904], [0.634, 4.713, 0.904], [1.269, 1.571, 4.522], [3.172, 1.571, 4.522], [3.807, 3.142, 3.618], [0.634, 3.142, 3.618], [6.345, -0.0, 1.809], [8.248, -0.0, 1.809], [8.883, 1.571, 0.904], [5.71, 1.571, 0.904], [6.345, -1.571, 4.522], [8.248, -1.571, 4.522], [8.883, -0.0, 3.618], [5.71, -0.0, 3.618], [6.345, 3.142, 1.809], [8.248, 3.142, 1.809], [8.883, 4.713, 0.904], [5.71, 4.713, 0.904], [6.345, 1.571, 4.522], [8.248, 1.571, 4.522], [8.883, 3.142, 3.618], [5.71, 3.142, 3.618]]}, "structure_after_relaxing": {"cell_A": [[10.152, 0.0, 0.0], [0.0, 6.284, 0.0], [0.0, -3.142, 5.425]], "symbols": ["Al", "N", "Al", "N", "Ga", "N", "Al", "N", "Al", "N", "Ga", "N", "Ga", "N", "Al", "N", "Ga", "N", "Al", "N", "Al", "N", "Ga", "N", "Al", "N", "Ga", "N", "Al", "N", "Ga", "N"], "positions_A": [[1.267, 0.009, 1.804], [3.171, 0.038, 1.826], [3.797, 1.574, 0.909], [0.628, 1.574, 0.941], [1.285, -1.573, 4.526], [3.247, -1.573, 4.519], [3.807, -0.002, 3.612], [0.663, -0.002, 3.583], [1.269, 3.134, 1.806], [3.166, 3.104, 1.829], [3.8, 4.71, 0.913], [0.691, 4.711, 0.944], [1.286, 1.573, 4.517], [3.236, 1.574, 4.477], [3.816, 3.144, 3.609], [0.653, 3.145, 3.58], [6.33, 0.009, 1.807], [8.275, 0.035, 1.785], [8.874, 1.577, 0.902], [5.687, 1.607, 0.889], [6.307, -1.571, 4.525], [8.21, -1.571, 4.563], [8.866, -0.003, 3.624], [5.701, -0.002, 3.652], [6.323, 3.134, 1.809], [8.217, 3.104, 1.785], [8.876, 4.705, 0.905], [5.749, 4.679, 0.892], [6.307, 1.572, 4.515], [8.198, 1.57, 4.521], [8.855, 3.144, 3.616], [5.721, 3.144, 3.613]]}}, "second_layer": {"material": "In0.125Al0.875N", "cell": "one special quasirandom structure of 32 atoms", "unstrained_a_by_Vegards_law_A": 3.157, "mean_strain_in_plane_percent": -0.11, "strain_along_growth_axis_percent": 0.07, "mean_tensile_stress_in_plane_GPa": -0.8, "mean_bond_lengths_A": {"Al–N": 1.9, "In–N": 2.09}, "band_gap_eV": {"HSE06": 4.423, "HSE06 with spin–orbit coupling": 4.422}, "HSE06_valleys_above_conduction_edge_eV": {"Γ": [0.0], "U": [1.37, 1.41, 1.37], "K": [1.66], "M": [2.2, 2.28, 2.2]}, "r2SCAN_splitting_of_top_two_valence_bands_by_strain_and_the_cells_low_symmetry_eV": 0.067, "structure_before_relaxing": {"cell_A": [[10.152, 0.0, 0.0], [0.0, 6.284, 0.0], [0.0, -3.142, 5.472]], "symbols": ["In", "N", "Al", "N", "Al", "N", "In", "N", "Al", "N", "Al", "N", "Al", "N", "Al", "N", "Al", "N", "Al", "N", "Al", "N", "Al", "N", "Al", "N", "Al", "N", "Al", "N", "Al", "N"], "positions_A": [[1.269, -0.0, 1.824], [3.172, -0.0, 1.824], [3.807, 1.571, 0.912], [0.634, 1.571, 0.912], [1.269, -1.571, 4.56], [3.172, -1.571, 4.56], [3.807, -0.0, 3.648], [0.634, -0.0, 3.648], [1.269, 3.142, 1.824], [3.172, 3.142, 1.824], [3.807, 4.713, 0.912], [0.634, 4.713, 0.912], [1.269, 1.571, 4.56], [3.172, 1.571, 4.56], [3.807, 3.142, 3.648], [0.634, 3.142, 3.648], [6.345, -0.0, 1.824], [8.248, -0.0, 1.824], [8.883, 1.571, 0.912], [5.71, 1.571, 0.912], [6.345, -1.571, 4.56], [8.248, -1.571, 4.56], [8.883, -0.0, 3.648], [5.71, -0.0, 3.648], [6.345, 3.142, 1.824], [8.248, 3.142, 1.824], [8.883, 4.713, 0.912], [5.71, 4.713, 0.912], [6.345, 1.571, 4.56], [8.248, 1.571, 4.56], [8.883, 3.142, 3.648], [5.71, 3.142, 3.648]]}, "structure_after_relaxing": {"cell_A": [[10.152, 0.0, 0.0], [0.0, 6.284, 0.0], [0.0, -3.142, 5.472]], "symbols": ["In", "N", "Al", "N", "Al", "N", "In", "N", "Al", "N", "Al", "N", "Al", "N", "Al", "N", "Al", "N", "Al", "N", "Al", "N", "Al", "N", "Al", "N", "Al", "N", "Al", "N", "Al", "N"], "positions_A": [[1.24, -0.0, 1.816], [3.349, -0.0, 1.691], [3.838, 1.581, 0.896], [0.551, 1.706, 0.849], [1.195, -1.578, 4.579], [3.094, -1.693, 4.648], [3.859, 0.0, 3.695], [0.569, 0.0, 3.792], [1.241, 3.142, 1.813], [3.191, 3.142, 1.825], [3.838, 4.703, 0.896], [0.551, 4.578, 0.849], [1.195, 1.578, 4.579], [3.094, 1.693, 4.648], [3.763, 3.142, 3.666], [0.628, 3.142, 3.631], [6.38, 0.0, 1.791], [8.294, -0.0, 1.81], [8.833, 1.595, 0.905], [5.756, 1.581, 0.889], [6.39, -1.596, 4.557], [8.272, -1.596, 4.561], [8.818, 0.0, 3.665], [5.977, 0.0, 3.641], [6.326, 3.142, 1.827], [8.22, 3.142, 1.839], [8.833, 4.689, 0.905], [5.756, 4.703, 0.889], [6.39, 1.596, 4.557], [8.272, 1.596, 4.561], [8.872, 3.142, 3.636], [5.699, 3.142, 3.647]]}}, "superlattice_before_relaxing": {"cell_A": [[10.152, 0.0, 0.0], [0.0, 6.284, 0.0], [0.0, 0.0, 21.794]], "symbols": ["Al", "N", "Al", "N", "Ga", "N", "Al", "N", "Al", "N", "Ga", "N", "Ga", "N", "Al", "N", "Ga", "N", "Al", "N", "Al", "N", "Ga", "N", "Al", "N", "Ga", "N", "Al", "N", "Ga", "N", "Al", "N", "Al", "N", "Ga", "N", "Al", "N", "Al", "N", "Ga", "N", "Ga", "N", "Al", "N", "Ga", "N", "Al", "N", "Al", "N", "Ga", "N", "Al", "N", "Ga", "N", "Al", "N", "Ga", "N", "In", "N", "Al", "N", "Al", "N", "In", "N", "Al", "N", "Al", "N", "Al", "N", "Al", "N", "Al", "N", "Al", "N", "Al", "N", "Al", "N", "Al", "N", "Al", "N", "Al", "N", "Al", "N", "In", "N", "Al", "N", "Al", "N", "In", "N", "Al", "N", "Al", "N", "Al", "N", "Al", "N", "Al", "N", "Al", "N", "Al", "N", "Al", "N", "Al", "N", "Al", "N", "Al", "N", "Al", "N"], "positions_A": [[1.267, 0.009, 1.804], [3.171, 0.038, 1.826], [3.797, 1.574, 0.909], [0.628, 1.574, 0.941], [1.285, 4.711, 4.526], [3.247, 4.711, 4.519], [3.807, 6.282, 3.612], [0.663, 6.282, 3.583], [1.269, 3.134, 1.806], [3.166, 3.104, 1.829], [3.8, 4.71, 0.913], [0.691, 4.711, 0.944], [1.286, 1.573, 4.517], [3.236, 1.574, 4.477], [3.816, 3.144, 3.609], [0.653, 3.145, 3.58], [6.33, 0.009, 1.807], [8.275, 0.035, 1.785], [8.874, 1.577, 0.902], [5.687, 1.607, 0.889], [6.307, 4.713, 4.525], [8.21, 4.713, 4.563], [8.866, 6.281, 3.624], [5.701, 6.282, 3.652], [6.323, 3.134, 1.809], [8.217, 3.104, 1.785], [8.876, 4.705, 0.905], [5.749, 4.679, 0.892], [6.307, 1.572, 4.515], [8.198, 1.57, 4.521], [8.855, 3.144, 3.616], [5.721, 3.144, 3.613], [1.267, 3.151, 7.229], [3.171, 3.18, 7.25], [3.797, 4.716, 6.333], [0.628, 4.716, 6.366], [1.285, 1.569, 9.95], [3.247, 1.569, 9.943], [3.807, 3.14, 9.036], [0.663, 3.14, 9.008], [1.269, 6.276, 7.231], [3.166, 6.246, 7.254], [3.8, 1.568, 6.338], [0.691, 1.569, 6.369], [1.286, 4.715, 9.942], [3.236, 4.716, 9.902], [3.816, 0.002, 9.034], [0.653, 0.003, 9.005], [6.33, 3.151, 7.232], [8.275, 3.177, 7.21], [8.874, 4.719, 6.327], [5.687, 4.749, 6.314], [6.307, 1.571, 9.95], [8.21, 1.571, 9.988], [8.866, 3.139, 9.049], [5.701, 3.14, 9.077], [6.323, 6.276, 7.234], [8.217, 6.246, 7.21], [8.876, 1.563, 6.33], [5.749, 1.537, 6.317], [6.307, 4.714, 9.939], [8.198, 4.712, 9.945], [8.855, 0.002, 9.041], [5.721, 0.002, 9.038], [1.24, 6.284, 12.665], [3.349, 0.0, 12.541], [3.838, 1.581, 11.746], [0.551, 1.706, 11.698], [1.195, 4.706, 15.429], [3.094, 4.591, 15.498], [3.859, 0.0, 14.544], [0.569, 0.0, 14.642], [1.241, 3.142, 12.663], [3.191, 3.142, 12.674], [3.838, 4.703, 11.746], [0.551, 4.578, 11.698], [1.195, 1.578, 15.429], [3.094, 1.693, 15.498], [3.763, 3.142, 14.516], [0.628, 3.142, 14.481], [6.38, 0.0, 12.641], [8.294, 0.0, 12.659], [8.833, 1.595, 11.754], [5.756, 1.581, 11.738], [6.39, 4.688, 15.407], [8.272, 4.688, 15.411], [8.818, 0.0, 14.515], [5.977, 0.0, 14.49], [6.326, 3.142, 12.677], [8.22, 3.142, 12.689], [8.833, 4.689, 11.754], [5.756, 4.703, 11.738], [6.39, 1.596, 15.407], [8.272, 1.596, 15.411], [8.872, 3.142, 14.486], [5.699, 3.142, 14.497], [1.24, 3.142, 18.137], [3.349, 3.142, 18.013], [3.838, 4.723, 17.218], [0.551, 4.848, 17.171], [1.195, 1.564, 20.901], [3.094, 1.449, 20.97], [3.859, 3.142, 20.016], [0.569, 3.142, 20.114], [1.241, 0.0, 18.135], [3.191, 0.0, 18.146], [3.838, 1.561, 17.218], [0.551, 1.436, 17.171], [1.195, 4.72, 20.901], [3.094, 4.835, 20.97], [3.763, 0.0, 19.988], [0.628, 0.0, 19.953], [6.38, 3.142, 18.113], [8.294, 3.142, 18.131], [8.833, 4.737, 17.226], [5.756, 4.723, 17.21], [6.39, 1.546, 20.879], [8.272, 1.546, 20.883], [8.818, 3.142, 19.987], [5.977, 3.142, 19.962], [6.326, 0.0, 18.149], [8.22, 0.0, 18.161], [8.833, 1.547, 17.226], [5.756, 1.561, 17.21], [6.39, 4.738, 20.879], [8.272, 4.738, 20.883], [8.872, 0.0, 19.958], [5.699, 0.0, 19.969]]}, "superlattice_after_relaxing": {"cell_A": [[10.152, 0.0, 0.0], [0.0, 6.284, 0.0], [0.0, 0.0, 21.794]], "symbols": ["Al", "N", "Al", "N", "Ga", "N", "Al", "N", "Al", "N", "Ga", "N", "Ga", "N", "Al", "N", "Ga", "N", "Al", "N", "Al", "N", "Ga", "N", "Al", "N", "Ga", "N", "Al", "N", "Ga", "N", "Al", "N", "Al", "N", "Ga", "N", "Al", "N", "Al", "N", "Ga", "N", "Ga", "N", "Al", "N", "Ga", "N", "Al", "N", "Al", "N", "Ga", "N", "Al", "N", "Ga", "N", "Al", "N", "Ga", "N", "In", "N", "Al", "N", "Al", "N", "In", "N", "Al", "N", "Al", "N", "Al", "N", "Al", "N", "Al", "N", "Al", "N", "Al", "N", "Al", "N", "Al", "N", "Al", "N", "Al", "N", "Al", "N", "In", "N", "Al", "N", "Al", "N", "In", "N", "Al", "N", "Al", "N", "Al", "N", "Al", "N", "Al", "N", "Al", "N", "Al", "N", "Al", "N", "Al", "N", "Al", "N", "Al", "N", "Al", "N"], "positions_A": [[1.261, 0.008, 1.823], [3.165, 0.036, 1.882], [3.77, 1.545, 0.934], [0.624, 1.556, 0.939], [1.279, 4.711, 4.518], [3.244, 4.707, 4.526], [3.808, 6.282, 3.639], [0.65, 6.282, 3.59], [1.258, 3.134, 1.79], [3.163, 3.105, 1.827], [3.774, 4.738, 0.93], [0.689, 4.729, 0.938], [1.279, 1.573, 4.51], [3.234, 1.577, 4.488], [3.811, 3.145, 3.609], [0.648, 3.145, 3.568], [6.316, 0.008, 1.789], [8.261, 0.035, 1.771], [8.878, 1.569, 0.882], [5.674, 1.606, 0.845], [6.305, 4.711, 4.519], [8.205, 4.71, 4.559], [8.855, 6.281, 3.617], [5.702, 6.282, 3.645], [6.309, 3.134, 1.78], [8.208, 3.105, 1.752], [8.879, 4.714, 0.878], [5.741, 4.679, 0.844], [6.305, 1.574, 4.511], [8.194, 1.573, 4.518], [8.846, 3.144, 3.598], [5.718, 3.145, 3.595], [1.267, 3.152, 7.2], [3.172, 3.183, 7.243], [3.798, 4.717, 6.335], [0.625, 4.719, 6.354], [1.285, 1.598, 9.917], [3.258, 1.587, 9.924], [3.812, 3.147, 9.02], [0.661, 3.143, 8.955], [1.266, 6.274, 7.229], [3.166, 6.241, 7.263], [3.799, 1.567, 6.346], [0.689, 1.565, 6.36], [1.286, 4.685, 9.923], [3.256, 4.696, 9.936], [3.814, -0.006, 9.048], [0.664, -0.002, 9.011], [6.332, 3.152, 7.237], [8.274, 3.181, 7.218], [8.87, 4.719, 6.327], [5.688, 4.75, 6.313], [6.314, 1.571, 9.958], [8.203, 1.574, 9.995], [8.867, 3.147, 9.062], [5.706, 3.143, 9.089], [6.324, 6.274, 7.242], [8.22, 6.242, 7.226], [8.873, 1.564, 6.336], [5.751, 1.536, 6.318], [6.314, 4.712, 9.963], [8.201, 4.708, 10.007], [8.858, -0.006, 9.069], [5.722, -0.002, 9.051], [1.222, 6.285, 12.649], [3.328, 0.001, 12.459], [3.859, 1.608, 11.716], [0.55, 1.726, 11.697], [1.205, 4.705, 15.439], [3.104, 4.599, 15.487], [3.845, 0.0, 14.486], [0.581, 0.0, 14.645], [1.251, 3.142, 12.677], [3.194, 3.142, 12.674], [3.859, 4.677, 11.723], [0.549, 4.559, 11.701], [1.206, 1.58, 15.437], [3.104, 1.686, 15.484], [3.772, 3.143, 14.515], [0.634, 3.142, 14.491], [6.394, 0.0, 12.659], [8.31, 0.001, 12.677], [8.826, 1.605, 11.774], [5.762, 1.581, 11.781], [6.388, 4.692, 15.414], [8.274, 4.69, 15.419], [8.828, 0.0, 14.528], [5.967, 0.0, 14.499], [6.334, 3.142, 12.705], [8.227, 3.141, 12.721], [8.826, 4.679, 11.781], [5.76, 4.703, 11.784], [6.389, 1.593, 15.412], [8.274, 1.594, 15.417], [8.876, 3.142, 14.504], [5.704, 3.142, 14.514], [1.236, 3.142, 18.185], [3.345, 3.141, 18.02], [3.839, 4.723, 17.215], [0.56, 4.84, 17.184], [1.201, 1.531, 20.938], [3.09, 1.427, 20.982], [3.86, 3.13, 20.036], [0.568, 3.138, 20.189], [1.247, 0.002, 18.137], [3.194, 0.005, 18.137], [3.839, 1.564, 17.21], [0.56, 1.446, 17.181], [1.202, 4.75, 20.923], [3.081, 4.85, 20.923], [3.773, 0.007, 19.971], [0.623, 0.003, 19.949], [6.382, 3.141, 18.109], [8.302, 3.139, 18.13], [8.839, 4.736, 17.229], [5.756, 4.722, 17.213], [6.383, 1.545, 20.871], [8.277, 1.54, 20.876], [8.818, 3.135, 19.985], [5.976, 3.138, 19.951], [6.328, 0.003, 18.139], [8.223, 0.004, 18.146], [8.84, 1.549, 17.224], [5.755, 1.563, 17.21], [6.385, 4.739, 20.854], [8.269, 4.744, 20.819], [8.873, 0.008, 19.932], [5.704, 0.004, 19.954]]}, "run_times": ["r²SCAN+rVV10 relaxation of a strained layer in VASP, 2 runs (32 atoms): 904 to 1,025 s each on 16 vCPUs (AMD EPYC).", "r²SCAN and HSE06 levels of a strained layer in VASP, 2 runs (32 atoms): 1,252 to 1,998 s each on 16 vCPUs (AMD EPYC, Intel Xeon).", "r²SCAN levels of a strained layer, without and with spin–orbit coupling, in VASP, 2 runs (32 atoms): 391 to 800 s each on 16 vCPUs (AMD EPYC).", "r²SCAN relaxation of the superlattice in VASP (128 atoms): 672 s on 60 vCPUs (Intel Xeon)."]}